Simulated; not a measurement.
{"formula": "LuOs2", "space_group": "P6_3/mmc", "property": "Bader charges", "method": {"name": "r²SCAN, with Bader's analysis of the density", "program": "our DFT code", "known_error": "In our tests on over 100 crystals, our DFT code's and VASP's mean charges of an element differed by 0.01 e in the median, and by about 0.3 e at most, in perchlorates, where our DFT code's match a calculation with all the electrons."}, "notes": ["A Bader charge is not an oxidation state: in a salt it's usually smaller, and in an alloy it also counts how the atoms share the space.", "Our own script averages the atoms' charges, and gives any maximum of the density on a bond between two like atoms of a non-metal or metalloid to those atoms.", "Electrons between the atoms, as in an electride, count as an atom's unless the density has a maximum there.", "The values leave out spin–orbit coupling."], "values": {"mean_charges_e": {"Lu": 1.64, "Os": -0.82}, "mean_basin_volumes_Å3": {"Lu": 13.2, "Os": 19.3}}, "structure": {"cell": {"a": 5.25, "c": 8.688}, "sites": [["Lu", "4f", "1/3", "2/3", 0.0659], ["Os", "2a", 0, 0, 0], ["Os", "6h", 0.8271, 0.6542, 0.25]], "relaxed_in": "r²SCAN", "starting_structure": "a calculated one from the Materials Project"}, "ground_state": {"method": "r²SCAN", "program": "our DFT code", "energy_above_hull_meV_per_atom": 0, "magnetic_order": "none"}, "run_times": {"this_property": ["Our DFT code, r²SCAN single point with Bader charges (12 atoms, 600 k-points): 47 s on 4 vCPUs (AMD EPYC)."]}}